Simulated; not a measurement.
{"formula": "Sr3Ca", "space_group": "C2/m", "property": "plasma frequency and Fermi velocity", "method": {"name": "r²SCAN", "program": "The DFT code and BoltzTraP2 26.3.1", "known_error": "In our tests on 28 metals, its plasma frequencies missed the measured ones by 13% in the median and were mostly too high, most of all in the magnets Fe and FeSn, at 1.7 and 2.6 times the measured."}, "notes": ["BoltzTraP2 interpolated the bands from 2712 irreducible k-points. The sums over the Fermi surface are at 300 K, without spin–orbit coupling. The plasma frequency is Drude's, unscreened. All electrons are taken to have one mean free path λ, which isn't calculated. Correlations that make electrons heavier are left out.", "These are the figures of the magnetic order that is given, and can change much with that order."], "caution": "The crystal's structure or ground state is in some doubt; see the notes after the results.", "structure": {"cell": {"a": 14.054, "b": 4.218, "c": 7.282, "beta": 99.65}, "sites": [["Sr", "2a", 0, 0, 0], ["Sr", "4i", 0.2467, 0, 0.7443], ["Ca", "2d", 0, 0.5, 0.5]], "relaxed_in": "r²SCAN", "starting_structure": "a calculated one from the Alexandria database"}, "values": {"plasma_frequency_eV": 2.19, "rms_fermi_velocity_1e5_m_per_s": 2.9, "resistivity_times_mean_free_path_1e-16_ohm_m2": 32.7, "lowest_plasma_frequency_eV": 1.67, "highest_plasma_frequency_eV": 2.87, "resistivity_times_mean_free_path_along_best_axis_1e-16_ohm_m2": 21.5, "resistivity_times_mean_free_path_along_worst_axis_1e-16_ohm_m2": 49.0}, "ground_state": {"method": "r²SCAN", "program": "dft", "energy_above_hull_meV_per_atom": 21, "magnetic_order": "antiferromagnetic"}, "notes_on_the_results": {"notes": ["The plasma frequency is 2.87 eV at 2° from the normal to the bc plane, 1.84 along b and 1.67 at 2° from c, with a root mean square of 2.19. On their own k-mesh, these sums have 1.17 states per eV and atom at the Fermi level.", "The resistivity times λ is 21.5 × 10⁻¹⁶ Ω m² at 2° from the normal to the bc plane, 40.4 along b and 49.0 at 2° from c, with a harmonic mean of 32.7.", "The remaining notes are on the crystal's structure and ground state.", "Only some starts reach its moments, and DFT often gives such a metal moments that the real one lacks, so this one's may not be real."]}, "run_times": {"this_property": ["r²SCAN single point with band energies, 11 runs (8 atoms, 512 k-points, spin-polarised): from 55 s (bands at 380 k-points) to 3.0 min (bands at 320 k-points) on 16 vCPUs, summing to 24 min.", "BoltzTraP2, band interpolation and Boltzmann transport, 5 runs (8 atoms, 18 bands): from 3 s (64 irreducible k-points) to 41 s (2,712 irreducible k-points) on 4 vCPUs (AMD EPYC), summing to 56 s.", "Together these used 6.4 vCPU-hours."]}}